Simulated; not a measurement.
{"formula": "KGdBeF6", "space_group": "P2_1/m", "property": "band gap", "method": {"name": "HSE06, without phonons or spin–orbit coupling", "program": "dft", "known_error": "In our tests on 19 halides to which it gave over 6 eV, HSE06 was 2 eV narrower than the measured gap on average."}, "notes": ["The least direct gap is taken within one spin.", "HSE06 with spin–orbit coupling isn't set up here for magnets.", "Coordinates of k are in the reciprocal axes of the conventional cell.", "The remaining notes are on the crystal's structure and ground state.", "r²SCAN can choose the wrong magnetic order, or give one to a crystal that really has none."], "caution": "The crystal's structure or ground state is in some doubt; see the notes after the results.", "structure": {"cell": {"a": 6.316, "b": 5.923, "c": 7.03, "beta": 112.61}, "sites": [["K", "2e", 0.0693, 0.25, 0.2082], ["Gd", "2e", 0.3849, 0.25, 0.8193], ["Be", "2e", 0.7644, 0.25, 0.5324], ["F", "2e", 0.5439, 0.25, 0.5739], ["F", "2e", 0.9792, 0.25, 0.7379], ["F", "4f", 0.2266, 0.5405, 0.5965], ["F", "4f", 0.3151, 0.5023, 0.0383]], "relaxed_in": "r²SCAN", "starting_structure": "a guess, made by putting other elements into another crystal's structure, and relaxing or resizing it with learned potentials"}, "values": {"band_gap_eV": 9.59, "gap_type": "indirect", "valence_top_at": "zone-boundary point k = (0.5, 0, −0.5)", "conduction_bottom_at": "Γ", "least_direct_gap_eV": 9.73, "least_direct_gap_at": "Γ", "band_gap_with_spin_orbit_eV": null}, "ground_state": {"method": "r²SCAN", "program": "dft", "energy_above_hull_meV_per_atom": 0, "band_gap_eV": 6.51, "magnetic_order": "ferromagnetic", "kind_of_order_is_decided_in_this_method": false}, "notes_on_the_results": {"notes": ["Both edges belong to the majority spin.", "The remaining notes are on the crystal's structure and ground state.", "The magnetic order is undecided, since the lowest states are too close to rank with confidence.", "The gap depends on the order: in r²SCAN and on the same k-points, another state, with opposed spins and no net moment, has a gap that is 0.09 eV wider."]}, "run_times": {"this_property": ["HSE06 single point with band energies (18 atoms, 24 k-points, bands at 5 k-points, spin-polarised): 59 s on 16 vCPUs (Intel Xeon)."]}}